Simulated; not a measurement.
{"formula": "Zr2Ni2GaBi", "space_group": "I-42d", "property": "electric field gradients and quadrupole couplings", "method": {"name": "r²SCAN", "program": "our DFT code", "known_error": "In our tests on 74 crystals, 83 quadrupole couplings of various elements lay typically 10% from the measured ones, and within 25% four times in five, though small ones can be far off."}, "notes": ["The gradients are for atoms at rest. Vzz is the tensor's principal value of largest size. A coupling is the size of eQVzz/h, for the isotope's tabulated quadrupole moment Q (Stone, IAEA, INDC(NDS)-0833, 2021, and for Bi arXiv:2503.19488). The gradients are calculated with harder PAW data than usual, which can change the gradients at elements other than Bi by about a tenth.", "Spin–orbit coupling is left out, which can move the gradients at and beside Bi. In our tests it moved some heavy elements' by next to nothing, and Bi's in Bi₂Se₃ by over half.", "The gradient at Ni is less sure than the known error says. In our repeats of gradients over 0.3 × 10²¹ V/m² that passed our other checks, our DFT code's and VASP's sizes differed by over a quarter at 17 of 48 sites of Ni and 12 of 44 of Ir, against 4% of all others.", "The remaining notes are on the crystal's structure and ground state.", "In an intermetallic compound, boride, carbide or silicide of a transition metal, the gap in r²SCAN can be too wide as well as too narrow."], "caution": "Some of these results are doubtful; see the notes after them.", "structure": {"cell": {"a": 6.074, "c": 12.105}, "sites": [["Zr", "8c", 0, 0, 0.2413], ["Ni", "8d", 0.2399, 0.25, 0.125], ["Ga", "4a", 0, 0, 0], ["Bi", "4b", 0, 0, 0.5]], "relaxed_in": "r²SCAN", "starting_structure": "a calculated one from the Open Quantum Materials Database"}, "values": {"sites": {"Zr": {"Vzz_1e21_V_per_m2": 3.03, "asymmetry": 0.87, "isotope": "91Zr", "quadrupole_coupling_size_MHz": 12.9, "highest_NQR_line_MHz": 3.49}, "Ni": {"Vzz_1e21_V_per_m2": -4.14, "asymmetry": 0.94, "isotope": "61Ni", "quadrupole_coupling_size_MHz": 16.2, "highest_NQR_line_MHz": 9.24}, "Ga": {"Vzz_1e21_V_per_m2": -1.68, "asymmetry": 0.0, "isotope": "69Ga", "quadrupole_coupling_size_MHz": 6.96, "highest_NQR_line_MHz": 3.48}, "Bi": {"Vzz_1e21_V_per_m2": 8.43, "asymmetry": 0.0, "Vzz_axis": "along c", "isotope": "209Bi", "quadrupole_coupling_size_MHz": 86.0, "highest_NQR_line_MHz": 14.3}}}, "ground_state": {"method": "r²SCAN", "program": "our DFT code", "energy_above_hull_meV_per_atom": 0, "magnetic_order": "none"}, "notes_on_the_results": {"notes": ["By Löwdin's projections, Bi's p orbital along the axis of Vzz holds 1.25 electrons, and the two across it 1.26 each on average. These counts move charge from anions to cations, so they compare only between sites with like neighbours, and to about 0.03 electron. In our tests an imbalance of under 0.2 electron followed the gradient poorly.", "Where the asymmetry is near 1, Vzz's sign and axis say little."]}, "run_times": {"this_property": ["Our DFT code, r²SCAN single point with electric field gradients (12 atoms, 200 k-points, 800 eV cutoff): 62 s on 4 vCPUs (AMD EPYC).", "Our DFT code, r²SCAN single point (12 atoms, 200 k-points): 25 s on 4 vCPUs (AMD EPYC).", "Together these used 5.8 vCPU-minutes."]}}